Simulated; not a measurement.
{"formula": "Y2Pt4Al3Sn", "space_group": "P-4m2", "property": "Mössbauer parameters", "of": {"nucleus": "119Sn"}, "method": {"name": "r²SCAN", "program": "dft", "known_error": "In our tests its isomer shifts missed 27 measured ones by 0.12 mm/s on average, and its splittings were typically a quarter off, and too large for tin(II)."}, "notes": ["The parameters are for atoms at rest. Velocities are for the γ ray of 23.87 keV. The splitting has the sign of eQVzz, for the excited level's tabulated quadrupole moment Q of −132 mb (Stone, IAEA, INDC(NDS)-0833, 2021).", "The isomer shift is against CaSnO₃ or SnO₂, from the density at the nucleus by a straight line that is fitted to the measured shifts of 27 sites. How well it ranks similar crystals hasn't been tested.", "Spin–orbit coupling is left out, which can move the gradients at and beside Pt and Sn. In our tests it moved some heavy elements' by next to nothing, and Bi's in Bi₂Se₃ by over half."], "structure": {"cell": {"a": 4.193, "c": 10.773}, "sites": [["Y", "2g", 0, 0.5, 0.2462], ["Pt", "1a", 0, 0, 0], ["Pt", "1b", 0.5, 0.5, 0], ["Pt", "2g", 0, 0.5, 0.6494], ["Al", "1c", 0.5, 0.5, 0.5], ["Al", "2g", 0, 0.5, 0.8734], ["Sn", "1d", 0, 0, 0.5]], "relaxed_in": "r²SCAN", "starting_structure": "a calculated one from the Alexandria database"}, "values": {"sites": {"Sn": {"isomer_shift_mm_per_s": 1.41, "quadrupole_splitting_mm_per_s": 0.19, "Vzz_1e21_V_per_m2": -2.27, "asymmetry": 0, "Vzz_axis": "along c"}}}, "ground_state": {"method": "r²SCAN", "program": "dft", "energy_above_hull_meV_per_atom": 69, "magnetic_order": "none"}, "notes_on_the_results": {"notes": ["At Sn, a coarser mesh of k-points changes the quadrupole splitting by 0.01 mm/s.", "By Löwdin's projections, Sn's valence shell holds 1.24 s and 2.92 p electrons, of which the p orbital along the axis of Vzz holds 1.03 electrons, and the two across it 0.95 each on average. These counts move charge from anions to cations, so they compare only between sites with like neighbours, and to about 0.03 electron. In our tests an imbalance of under 0.2 electron followed the gradient poorly. In a few test crystals an s electron was worth about +3.6 mm/s of shift, and a p electron −0.4."]}, "run_times": {"this_property": ["r²SCAN single point with electric field gradients (10 atoms, 2,000 k-points): 29 s on 16 vCPUs (Intel Xeon).", "r²SCAN single point with electric field gradients (10 atoms, 968 k-points): 31 s on 4 vCPUs (AMD EPYC).", "r²SCAN single point (10 atoms, 432 k-points): 22 s on 4 vCPUs (AMD EPYC).", "Together these used 11 vCPU-minutes."]}}